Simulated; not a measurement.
{"formula": "SrCrO3", "space_group": "P4/mmm", "property": "pair of antisites", "of": {"defect": "Cr and Sr on each other's sites", "charge": 0}, "method": {"name": "r²SCAN+U (U = 1 eV on Cr) supercell, relaxed in a fixed cell", "program": "dft", "known_error": "It wasn't checked against measurement; in our tests larger cells changed it by up to 0.52 eV, and may change it by more where the two atoms aren't neighbours or leave their sites."}, "notes": ["The remaining notes are on the crystal's structure and ground state.", "r²SCAN+U can choose the wrong magnetic order, or give one to a crystal that really has none.", "With a U, an order of the d orbitals can distort a crystal far more than it really does."], "caution": "Some of these results are doubtful; see the notes after them.", "values": {"energy_to_exchange_two_nearby_atoms_eV": null}, "structure": {"cell": {"a": 3.783, "c": 3.892}, "sites": [["Sr", "1a", 0, 0, 0], ["Cr", "1d", 0.5, 0.5, 0.5], ["O", "1c", 0.5, 0.5, 0], ["O", "2e", 0, 0.5, 0.5]], "relaxed_in": "r²SCAN+U (U = 1 eV on Cr)", "starting_structure": "a calculated one from the Materials Project"}, "ground_state": {"method": "r²SCAN+U", "program": "dft", "energy_above_hull_meV_per_atom": 46, "magnetic_order": "antiferromagnetic"}, "notes_on_the_results": {"notes": ["Those differ slightly, which adds to the error of any difference between the runs, and can by itself fail a check.", "Its energy isn't settled. One Sr lies 6.3 Å away, about as far as the supercell reaches, yet its bond to one O, which is 4.2 Å from the defect, goes from 2.72 to 3.09 Å. So the distortion may be that of the defect and its copies together, and a lone one's may differ. The crystal itself has a lower form, into which the defect lets it relax. With both atoms back on their own sites, the supercell of 80 atoms relaxes to 9 meV per atom under the crystal, or 0.73 eV in all. There O has moved furthest, by 0.08 Å, and to within 0.1 Å the space group is I4_1/acd. In a metal, so small a gain may come from the sampling of k-points. In a supercell of 80 atoms that repeats every 10.7 Å, the calculation gave 6.12 eV for the exchange of Cr–Sr (3.31 Å). The swap is set against the supercell relaxed without it, which lies 0.73 eV under the undistorted crystal. The cell's net moment changed by 0.12 μB. A lone swap's energy in this crystal may be very different, so nothing here counts as a value. A learned potential (PET-OMat) gave DFT its first guess.", "The remaining notes are on the crystal's structure and ground state.", "The crystal's relaxation began in space group Pm-3m with 5 atoms in the primitive cell, and didn't keep that symmetry.", "Another structure of this formula, one built by analogy with a form of SrMoO₃, in space group P4/mmm too but with its atoms arranged differently, lies 14 meV per atom below the crystal.", "The Cr ions lie on a symmetry axis and, by a rough count from the net moment, may have their d level partly filled. Uniform strains that split it led to no clearly lower state, but no run started from a Jahn–Teller distortion that alternates from ion to ion. So r²SCAN+U could have missed a gap that needs such a distortion, or an order of the orbitals or charges.", "The crystal comes out as a metal with its U, which suits insulators: a U favours moments, and an order of charges or orbitals that would open a gap can be missed."]}, "run_times": {"this_property": ["The learned potential PET-OMat, relaxations of a supercell with an antisite pair (80 atoms, 1 defect position): 89 s on 16 vCPUs (AMD EPYC).", "r²SCAN+U relaxation in a fixed cell, 3 runs (80 atoms, 16 k-points, spin-polarised): from 6.0 min (18 steps) to 8.8 min (13 steps) on 16 vCPUs, summing to 22 min.", "r²SCAN+U single point, 4 runs (spin-polarised): from 16 s (10 atoms, 1,600 k-points) to 20 min (80 atoms, 200 k-points) on 16 vCPUs, summing to 37 min.", "r²SCAN+U single point (10 atoms, 128 k-points, spin-polarised): 13 s on 4 vCPUs (Intel Xeon).", "r²SCAN+U single point (80 atoms, 16 k-points, spin-polarised): 9.3 min on 16 vCPUs (Intel Xeon).", "r²SCAN+U relaxation in a fixed cell (80 atoms, 16 k-points, spin-polarised, 8 steps): 40 min on 16 vCPUs (Intel Xeon).", "Together these used 29 vCPU-hours.", "Its runs, timed or not, include those on the perfect crystal."]}}